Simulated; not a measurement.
{"formula": "Ta14NbIr", "space_group": "Cmmm", "property": "Bader charges", "method": {"name": "r²SCAN, with Bader's analysis of the density", "program": "our DFT code", "known_error": "In our tests on over 100 crystals, our DFT code's and VASP's mean charges of an element differed by 0.01 e in the median, and by about 0.3 e at most, in perchlorates, where our DFT code's match a calculation with all the electrons."}, "notes": ["Sites are numbered by element in the order of the structure's list, and are given only where an element's atoms differ by 0.05 e or more.", "A Bader charge is not an oxidation state: in a salt it's usually smaller, and in an alloy it also counts how the atoms share the space.", "Our own script averages the atoms' charges, and gives any maximum of the density on a bond between two like atoms of a non-metal or metalloid to those atoms.", "Electrons between the atoms, as in an electride, count as an atom's unless the density has a maximum there.", "The values leave out spin–orbit coupling."], "structure": {"cell": {"a": 6.558, "b": 9.298, "c": 9.279}, "sites": [["Ta", "2a", 0, 0, 0], ["Ta", "2b", 0.5, 0, 0], ["Ta", "4e", 0.25, 0.25, 0], ["Ta", "4f", 0.25, 0.25, 0.5], ["Ta", "8n", 0, 0.251, 0.2482], ["Ta", "8o", 0.2496, 0, 0.2559], ["Nb", "2c", 0.5, 0, 0.5], ["Ir", "2d", 0, 0, 0.5]], "relaxed_in": "r²SCAN", "starting_structure": "a calculated one from the Alexandria database"}, "values": {"mean_charges_e": {"Ta": 0.13, "Nb": 0.18, "Ir": -2.05}, "charges_of_unlike_sites_e": {"Ta1": 0.06, "Ta2": 0.04, "Ta3": 0.01, "Ta4": 0.39, "Ta5": 0.02, "Ta6": 0.22}, "mean_basin_volumes_Å3": {"Ta": 17.4, "Nb": 16.2, "Ir": 23.2}}, "ground_state": {"method": "r²SCAN", "program": "our DFT code", "energy_above_hull_meV_per_atom": 16, "magnetic_order": "none"}, "run_times": {"this_property": ["Our DFT code, r²SCAN single point with Bader charges (16 atoms, 800 k-points): 48 s on 16 vCPUs (AMD EPYC)."]}}